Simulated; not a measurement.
{"formula": "Dy2Ni2In", "space_group": "Cmmm", "property": "Bader charges", "method": {"name": "r²SCAN, with Bader's analysis of the density", "program": "our DFT code", "known_error": "In our tests on ten compounds of lanthanides with 4f in the core, our DFT code's charge on the lanthanide was 0.03 to 0.08 e higher than VASP's, and no other element's differed by more."}, "notes": ["A Bader charge is not an oxidation state: in a salt it's usually smaller, and in an alloy it also counts how the atoms share the space.", "Our own script averages the atoms' charges, and gives any maximum of the density on a bond between two like atoms of a non-metal or metalloid to those atoms.", "Electrons between the atoms, as in an electride, count as an atom's unless the density has a maximum there.", "The remaining notes are on the crystal's structure and ground state.", "Dy is calculated as trivalent, with its 4f electrons held in the core, so their moment and levels are left out. Its PAW file is pslibrary's, regenerated with an added f projector that was set by agreement with VASP."], "caution": "The crystal's structure or ground state is in some doubt; see the notes after the results.", "values": {"mean_charges_e": {"Dy": 1.44, "Ni": -1.01, "In": -0.85}, "mean_basin_volumes_Å3": {"Dy": 17.3, "Ni": 17.9, "In": 29.9}}, "structure": {"cell": {"a": 3.876, "b": 14.185, "c": 3.644}, "sites": [["Dy", "4i", 0, 0.1383, 0], ["Ni", "4j", 0, 0.3001, 0.5], ["In", "2c", 0.5, 0, 0.5]], "relaxed_in": "r²SCAN", "starting_structure": "a calculated one from the Materials Project"}, "ground_state": {"method": "r²SCAN", "program": "our DFT code", "energy_above_hull_meV_per_atom": 0, "magnetic_order_without_4f_moments": "none"}, "notes_on_the_results": {"notes": ["The remaining notes are on the crystal's structure and ground state.", "Learned potentials relaxed some other structures of this formula and put them higher, and DFT didn't calculate them, so one may still be lower."]}, "run_times": {"this_property": ["Our DFT code, r²SCAN single point with Bader charges (5 atoms, 896 k-points): 23 s on 4 vCPUs (AMD EPYC)."]}}